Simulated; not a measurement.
{"material": "Zr₃Ir on ZnO(10-10)", "family": "contacts to zinc oxide and gallium oxide", "design": {"semiconductor": "ZnO", "face": "(10-10)", "contact": "Zr3Ir"}, "name": "Zr₃Ir on ZnO(10-10)", "semiconductor": "ZnO", "semiconductor_face": "(10-10)", "contact": "Zr3Ir", "contact_structure": "relaxed from COD 2020030", "contact_space_group": "I-42m", "spin": "none, so any magnetic order is left out", "terminating_element": null, "segregated_element": null, "method": "Periodic cells of alternating semiconductor and contact, each with two interfaces and its own orientation of the contact, which takes the strain. The learned potential PET-MAD chose each cell's endings and arrangement. Our DFT code then relaxed all but the semiconductor's middle in r²SCAN (PAW, 480 eV). A barrier joins r²SCAN's Fermi level to the bulk's HSE06 band edges through the electrostatic potential in that middle, with spin–orbit coupling in the valence edge. It and the interface energy are means of the cell's two interfaces. The interface energy is against the bulk semiconductor and the strained contact, whose strain energy is the learned potential's, at the chemical potentials given, which are in the middle of any range that is left free, and against the pure element for any added atoms. That with no reservoir has each cell at the potentials that favour it least, of those that the two crystals allow. A relaxation has settled once its forces are under 0.12 eV/Å and the next step promises under 0.03 eV, or once they are under 0.35 eV/Å and two steps have gained under 0.03 eV.", "check_against_measurements": {"summary": "This method failed its comparison with measurements on such contacts. Against published electron barriers of 28 contacts on ZnO and β-Ga₂O₃, it was 0.57 eV off (root mean square), and 0.28 eV too low on average. The difference between two contacts was 0.75 eV off, which is worse than the 0.25 eV of predicting none, as it makes barriers vary with the metal far more than measured ones do. Compounds and interface energies are unchecked. That comparison came before the search was made to favour stoichiometric faces, and a rerun of most of its cases was still worse than predicting none. The calculated gaps of ZnO and β-Ga₂O₃ are only 2.50 and 4.19 eV, against a measured 3.35 (as quoted in Allen's thesis, University of Canterbury, 2008) and 4.88 (as quoted by Mock et al., Physical Review B 96, 245205, 2017), so hole barriers are probably too low. So these values are this method's, and aren't known to be a real contact's.", "properties": {}}, "notes": ["every interface is clean and at 0 K; the search lets the outer 3 to 4 Å of each crystal mix, which for a reactive metal can take up most or all of the contact, as that may be only 11 Å thick", "the search is short and can miss the lowest arrangement, and the barriers have no image lowering or band bending", "the k-mesh is shifted to leave out the zone's centre, so states at a band's very edge aren't sampled; a negative barrier means that the Fermi level lies in the band, and its size is rough", "VASP supplied the band edges' small steps from the k-mesh to the true extrema, and the spin–orbit shift", "in choosing the cells, any more or less O than a stoichiometric face has was priced at whichever end of the semiconductor's range of chemical potentials favours it least"], "caution": "Some of these results are doubtful; see the notes after them.", "electron_barrier_eV": -0.25, "hole_barrier_eV": 2.75, "hse06_band_gap_eV": 2.5, "interface_energy_J_per_m2": -2.48, "interface_energy_with_no_reservoir_J_per_m2": -1.43, "values_are": "means over the cells", "cells_without_a_result": 0, "barrier_standard_error_eV": 0.19, "barrier_standard_error_is": "from the 0.27 eV by which such a contact's cells usually scatter", "chemical_potentials_against_the_elements_eV": {"Zn": -1.64, "O": -1.64, "Zr": -0.39, "Ir": -1.16}, "cells": [{"contact_face": "(101)", "contact_strains_percent": [6.2, -2.9], "area_angstrom2": 67.7, "formula": "Ir11O70Zn66Zr36", "electron_barrier_eV": -0.3, "hole_barrier_eV": 2.8, "interface_energy_J_per_m2": -2.57, "k_mesh": [4, 4, 1], "largest_force_eV_per_angstrom": 0.046, "relaxation_settled": true, "thickest_mixed_layer_angstrom": 3.9, "contact_atoms": 47, "contact_atoms_over_3.6_angstrom_from_the_semiconductors": 16, "structure_from_the_learned_potential": {"lattice_angstrom": [[6.478, 5.226, 0.0], [-6.478, 5.226, 0.0], [4.162, 0.331, 38.576]], "species": ["Zr", "Ir", "Ir", "Zr", "Zr", "Zr", "Ir", "Zn", "Zn", "Zr", "O", "Zn", "Zr", "Zr", "O", "Zn", "O", "Zr", "O", "O", "Zr", "O", "O", "O", "Zn", "Zn", "Zn", "O", "O", "Zn", "Zn", "O", "Zn", "O", "O", "O", "Zn", "Zn", "O", "O", "Zn", "Zn", "Zn", "Zn", "O", "O", "O", "O", "O", "O", "Zn", "Zn", "Zn", "Zn", "Zn", "O", "Zn", "O", "Zn", "O", "Zn", "O", "Zn", "O", "Zn", "O", "Zn", "O", "Zn", "O", "Zn", "O", "Zn", "O", "Zn", "O", "Zn", "O", "Zn", "O", "Zn", "O", "Zn", "O", "Zn", "O", "Zn", "O", "Zn", "O", "Zn", "O", "Zn", "O", "Zn", "O", "Zn", "O", "Zn", "O", "Zn", "O", "Zn", "O", "Zn", "O", "Zn", "O", "Zn", "O", "Zn", "O", "Zn", "O", "Zn", "O", "Zn", "O", "Zn", "Zn", "Zn", "Zn", "O", "O", "O", "O", "Zn", "O", "O", "O", "Zn", "Zn", "Zn", "O", "Zn", "Zn", "O", "Zn", "O", "Zn", "Zr", "Zn", "O", "O", "Zn", "Zr", "Zr", "O", "Zr", "Zr", "Ir", "Ir", "O", "Zr", "O", "Zr", "O", "Ir", "Zr", "Zr", "Zr", "Zr", "Zr", "Zr", "Ir", "Zr", "Zr", "Zr", "Ir", "Ir", "Zr", "Zr", "Zr", "Ir", "Zr", "Zr", "Zr", "Zr", "Zr", "Zr", "Ir", "Zr", "Zr"], "cartesian_positions_angstrom": [[-5.479, 4.914, -16.155], [-2.801, 5.636, -16.311], [3.949, 5.007, -16.254], [0.519, 5.161, -16.094], [2.43, 2.683, -15.264], [-1.029, 2.278, -15.34], [0.706, 7.574, -14.885], [-3.558, 3.586, -14.393], [-1.422, 8.876, -14.357], [-1.849, 5.915, -13.878], [5.241, 6.658, -13.38], [0.63, 4.107, -13.559], [3.16, 5.861, -13.498], [-5.74, 5.987, -13.24], [-3.786, 6.727, -13.155], [-1.666, 3.355, -12.519], [1.702, 6.083, -12.008], [0.541, 7.722, -12.158], [-1.333, 6.71, -11.962], [4.02, 4.846, -11.926], [3.481, 2.934, -11.814], [0.583, 9.813, -11.884], [-1.609, 3.209, -10.488], [1.863, 3.146, -10.439], [-1.6, 5.21, -10.38], [1.699, 5.196, -10.243], [4.876, 5.144, -10.139], [-1.721, 8.366, -10.038], [1.529, 8.177, -10.201], [-4.942, 4.927, -10.123], [0.044, 2.617, -9.52], [-3.285, 5.731, -9.473], [3.3, 7.763, -9.425], [-0.004, 5.704, -9.378], [0.002, 0.634, -9.339], [3.261, 5.805, -9.259], [-0.083, 7.669, -9.157], [-3.306, 7.66, -9.036], [0.02, 3.168, -7.61], [-3.221, 3.195, -7.559], [-3.23, 5.149, -7.464], [0.004, 5.137, -7.449], [-0.009, 10.444, -7.428], [3.232, 5.206, -7.383], [-0.004, 8.458, -7.412], [3.213, 3.219, -7.332], [-1.621, 5.822, -6.579], [-4.836, 5.82, -6.566], [1.587, 5.839, -6.539], [4.865, 5.848, -6.525], [-1.602, 2.598, -6.578], [1.658, 7.819, -6.533], [1.546, 2.569, -6.49], [-1.606, 7.8, -6.455], [1.617, 5.23, -4.641], [1.608, 3.249, -4.676], [-1.62, 5.218, -4.652], [-1.615, 3.239, -4.723], [4.859, 5.236, -4.636], [-1.618, 8.484, -4.648], [-4.856, 5.22, -4.648], [1.627, 8.469, -4.692], [0.0, 2.62, -3.74], [0.0, 0.64, -3.74], [-3.239, 2.62, -3.74], [3.239, 5.866, -3.74], [3.239, 2.62, -3.74], [-3.239, 5.866, -3.74], [0.0, 7.846, -3.74], [0.0, 5.866, -3.74], [3.239, 5.233, -1.87], [3.239, 3.253, -1.87], [0.0, 5.233, -1.87], [0.0, 3.253, -1.87], [0.0, 0.008, -1.87], [0.0, 8.479, -1.87], [-3.239, 5.233, -1.87], [-3.239, 3.253, -1.87], [1.619, 2.62, -0.935], [-4.858, 5.866, -0.935], [-1.619, 2.62, -0.935], [4.858, 5.866, -0.935], [-1.619, 7.846, -0.935], [-1.619, 5.866, -0.935], [1.619, 7.846, -0.935], [1.619, 5.866, -0.935], [4.858, 5.233, 0.935], [-1.619, 8.479, 0.935], [1.619, 5.233, 0.935], [1.619, 3.253, 0.935], [-4.858, 5.233, 0.935], [1.619, 8.479, 0.935], [-1.619, 5.233, 0.935], [-1.619, 3.253, 0.935], [3.239, 2.62, 1.87], [-3.239, 5.866, 1.87], [0.0, 2.62, 1.87], [0.0, 0.64, 1.87], [0.0, 7.846, 1.87], [0.0, 5.866, 1.87], [-3.239, 2.62, 1.87], [3.239, 5.866, 1.87], [0.0, 0.008, 3.74], [0.0, 8.479, 3.74], [3.239, 5.233, 3.74], [3.239, 3.253, 3.74], [-3.239, 5.233, 3.74], [-3.239, 3.253, 3.74], [0.0, 5.233, 3.74], [0.0, 3.253, 3.74], [-1.633, 7.811, 4.602], [-1.621, 5.835, 4.745], [1.611, 2.589, 4.629], [-4.842, 5.842, 4.696], [1.631, 7.846, 4.607], [1.61, 5.873, 4.67], [-1.611, 2.642, 4.682], [4.854, 5.89, 4.636], [4.847, 5.229, 6.46], [1.617, 5.166, 6.486], [-1.651, 5.207, 6.614], [-4.79, 5.266, 6.573], [-1.644, 8.466, 6.509], [1.622, 3.205, 6.516], [1.619, 8.504, 6.521], [-1.614, 3.226, 6.623], [-0.009, 7.736, 7.122], [0.007, 0.599, 7.335], [0.039, 5.866, 7.491], [3.211, 5.879, 7.362], [-3.247, 7.816, 7.441], [3.186, 7.833, 7.398], [0.088, 2.667, 7.627], [-3.225, 5.842, 7.665], [0.069, 4.904, 9.219], [-0.472, 0.571, 9.193], [3.356, 3.409, 9.214], [3.362, 5.531, 9.301], [-3.545, 3.208, 9.469], [-3.123, 5.485, 9.655], [-1.622, 2.869, 10.02], [1.468, 2.614, 10.261], [0.111, 9.397, 10.269], [-0.371, 6.937, 10.506], [1.99, 5.14, 11.279], [-1.854, 8.346, 10.726], [1.445, 7.891, 10.947], [-1.465, 3.446, 11.873], [0.42, 0.321, 11.879], [-0.847, 5.437, 11.912], [4.054, 4.688, 12.765], [-3.388, 6.343, 12.158], [2.606, 7.8, 12.666], [1.71, 3.194, 13.266], [0.084, 1.857, 13.302], [-1.993, 1.961, 13.296], [0.086, 4.819, 13.767], [-0.186, 8.656, 13.859], [-4.029, 4.269, 13.931], [1.44, 6.469, 13.999], [-2.187, 6.958, 14.658], [4.044, 4.671, 15.321], [0.35, 0.98, 15.232], [-0.534, 4.2, 15.652], [2.033, 3.007, 15.992], [-2.739, 2.323, 16.43], [0.481, 8.368, 16.542], [-3.684, 5.345, 17.179], [-1.016, 6.154, 17.402], [5.584, 5.348, 17.483], [1.741, 5.369, 17.524], [-2.374, 8.354, 18.174], [0.776, 2.223, 18.285], [-3.933, 3.142, 18.796], [-1.331, 4.11, 19.203], [4.128, 6.269, 19.504], [0.251, 6.795, 19.99], [-6.061, 4.656, 19.959], [-3.332, 6.222, 20.262], [2.16, 4.152, 20.455], [-1.777, 8.418, 21.004], [0.191, 2.285, 21.676], [-3.557, 2.958, 21.632]]}, "structure_relaxed_in_r2scan": {"lattice_angstrom": [[6.478, 5.226, 0.0], [-6.478, 5.226, 0.0], [4.209, 0.635, 38.594]], "species": ["Zr", "Ir", "Ir", "Zr", "Zr", "Zr", "Ir", "Zn", "Zn", "Zr", "O", "Zn", "Zr", "Zr", "O", "Zn", "O", "Zr", "O", "O", "Zr", "O", "O", "O", "Zn", "Zn", "Zn", "O", "O", "Zn", "Zn", "O", "Zn", "O", "O", "O", "Zn", "Zn", "O", "O", "Zn", "Zn", "Zn", "Zn", "O", "O", "O", "O", "O", "O", "Zn", "Zn", "Zn", "Zn", "Zn", "O", "Zn", "O", "Zn", "O", "Zn", "O", "Zn", "O", "Zn", "O", "Zn", "O", "Zn", "O", "Zn", "O", "Zn", "O", "Zn", "O", "Zn", "O", "Zn", "O", "Zn", "O", "Zn", "O", "Zn", "O", "Zn", "O", "Zn", "O", "Zn", "O", "Zn", "O", "Zn", "O", "Zn", "O", "Zn", "O", "Zn", "O", "Zn", "O", "Zn", "O", "Zn", "O", "Zn", "O", "Zn", "O", "Zn", "O", "Zn", "O", "Zn", "O", "Zn", "Zn", "Zn", "Zn", "O", "O", "O", "O", "Zn", "O", "O", "O", "Zn", "Zn", "Zn", "O", "Zn", "Zn", "O", "Zn", "O", "Zn", "Zr", "Zn", "O", "O", "Zn", "Zr", "Zr", "O", "Zr", "Zr", "Ir", "Ir", "O", "Zr", "O", "Zr", "O", "Ir", "Zr", "Zr", "Zr", "Zr", "Zr", "Zr", "Ir", "Zr", "Zr", "Zr", "Ir", "Ir", "Zr", "Zr", "Zr", "Ir", "Zr", "Zr", "Zr", "Zr", "Zr", "Zr", "Ir", "Zr", "Zr"], "cartesian_positions_angstrom": [[-5.413, 4.905, -16.095], [-2.545, 5.077, -16.308], [4.02, 5.11, -16.303], [0.39, 5.049, -16.107], [2.537, 3.024, -15.195], [-1.006, 2.157, -15.482], [0.71, 7.488, -14.894], [-3.592, 3.639, -14.322], [-1.252, 9.057, -14.449], [-1.948, 6.032, -13.959], [5.338, 6.858, -13.398], [0.675, 4.594, -13.432], [3.243, 5.952, -13.508], [-5.706, 6.066, -13.235], [-3.837, 6.958, -13.186], [-1.614, 3.502, -12.581], [1.729, 6.078, -12.014], [0.593, 7.753, -12.25], [-1.329, 6.943, -12.051], [4.131, 4.962, -11.937], [3.51, 3.078, -11.818], [0.654, 9.841, -11.935], [-1.59, 3.208, -10.478], [1.872, 3.216, -10.458], [-1.608, 5.203, -10.431], [1.682, 5.254, -10.22], [4.885, 5.22, -10.119], [-1.757, 8.448, -9.987], [1.515, 8.18, -10.221], [-4.923, 4.936, -10.17], [0.066, 2.644, -9.551], [-3.28, 5.758, -9.491], [3.3, 7.799, -9.454], [-0.039, 5.74, -9.393], [0.04, 0.66, -9.344], [3.252, 5.844, -9.236], [-0.108, 7.714, -9.192], [-3.324, 7.69, -9.043], [0.023, 3.189, -7.611], [-3.227, 3.216, -7.556], [-3.23, 5.17, -7.502], [-0.005, 5.159, -7.48], [-0.004, 10.46, -7.452], [3.231, 5.219, -7.387], [-0.007, 8.475, -7.414], [3.202, 3.234, -7.316], [-1.626, 5.835, -6.581], [-4.833, 5.832, -6.563], [1.577, 5.852, -6.539], [4.87, 5.862, -6.524], [-1.604, 2.613, -6.597], [1.653, 7.832, -6.55], [1.537, 2.58, -6.49], [-1.607, 7.815, -6.468], [1.616, 5.236, -4.658], [1.608, 3.254, -4.661], [-1.62, 5.221, -4.672], [-1.615, 3.241, -4.718], [4.86, 5.239, -4.652], [-1.618, 8.486, -4.642], [-4.856, 5.221, -4.665], [1.626, 8.47, -4.686], [0.0, 2.62, -3.74], [0.0, 0.64, -3.74], [-3.239, 2.62, -3.74], [3.239, 5.866, -3.74], [3.239, 2.62, -3.74], [-3.239, 5.866, -3.74], [0.0, 7.846, -3.74], [0.0, 5.866, -3.74], [3.239, 5.233, -1.87], [3.239, 3.253, -1.87], [0.0, 5.233, -1.87], [0.0, 3.253, -1.87], [0.0, 0.008, -1.87], [0.0, 8.479, -1.87], [-3.239, 5.233, -1.87], [-3.239, 3.253, -1.87], [1.619, 2.62, -0.935], [-4.858, 5.866, -0.935], [-1.619, 2.62, -0.935], [4.858, 5.866, -0.935], [-1.619, 7.846, -0.935], [-1.619, 5.866, -0.935], [1.619, 7.846, -0.935], [1.619, 5.866, -0.935], [4.858, 5.233, 0.935], [-1.619, 8.479, 0.935], [1.619, 5.233, 0.935], [1.619, 3.253, 0.935], [-4.858, 5.233, 0.935], [1.619, 8.479, 0.935], [-1.619, 5.233, 0.935], [-1.619, 3.253, 0.935], [3.239, 2.62, 1.87], [-3.239, 5.866, 1.87], [0.0, 2.62, 1.87], [0.0, 0.64, 1.87], [0.0, 7.846, 1.87], [0.0, 5.866, 1.87], [-3.239, 2.62, 1.87], [3.239, 5.866, 1.87], [0.0, 0.008, 3.74], [0.0, 8.479, 3.74], [3.239, 5.233, 3.74], [3.239, 3.253, 3.74], [-3.239, 5.233, 3.74], [-3.239, 3.253, 3.74], [0.0, 5.233, 3.74], [0.0, 3.253, 3.74], [-1.633, 7.814, 4.618], [-1.62, 5.839, 4.731], [1.606, 2.59, 4.652], [-4.841, 5.842, 4.683], [1.636, 7.845, 4.635], [1.611, 5.871, 4.668], [-1.61, 2.633, 4.697], [4.851, 5.879, 4.636], [4.828, 5.244, 6.488], [1.616, 5.166, 6.505], [-1.632, 5.19, 6.614], [-4.798, 5.252, 6.574], [-1.639, 8.467, 6.511], [1.603, 3.202, 6.525], [1.637, 8.487, 6.543], [-1.625, 3.225, 6.595], [-0.004, 7.748, 7.15], [0.006, 0.598, 7.323], [0.035, 5.875, 7.487], [3.198, 5.863, 7.406], [-3.252, 7.81, 7.428], [3.214, 7.821, 7.467], [0.052, 2.666, 7.657], [-3.221, 5.83, 7.637], [0.108, 4.942, 9.246], [-0.531, 0.574, 9.183], [3.344, 3.352, 9.224], [3.278, 5.521, 9.372], [-3.496, 3.114, 9.499], [-3.063, 5.476, 9.597], [-1.538, 2.891, 10.136], [1.48, 2.639, 10.184], [0.092, 9.423, 10.274], [-0.353, 6.988, 10.445], [1.907, 5.136, 11.365], [-1.879, 8.358, 10.751], [1.449, 7.938, 10.928], [-1.572, 3.594, 11.99], [0.25, 0.339, 11.899], [-0.913, 5.528, 11.878], [4.078, 4.809, 12.712], [-3.469, 6.251, 12.018], [2.54, 7.801, 12.708], [1.942, 3.021, 13.184], [0.081, 2.002, 13.301], [-2.032, 2.049, 13.337], [-0.502, 5.385, 13.99], [-0.212, 8.788, 13.886], [-4.12, 4.304, 13.928], [1.374, 6.482, 14.067], [-1.926, 6.912, 14.647], [4.021, 4.699, 15.31], [0.355, 1.061, 15.22], [-0.531, 4.213, 15.711], [2.016, 3.087, 15.928], [-2.741, 2.352, 16.448], [0.546, 8.484, 16.629], [-3.625, 5.43, 17.142], [-0.904, 6.251, 17.417], [5.565, 5.488, 17.482], [1.766, 5.489, 17.514], [-2.287, 8.443, 18.18], [0.875, 2.294, 18.229], [-3.955, 3.269, 18.831], [-1.294, 4.186, 19.167], [4.123, 6.402, 19.537], [0.388, 6.85, 20.052], [-6.034, 4.822, 19.981], [-3.196, 6.26, 20.183], [2.311, 4.138, 20.362], [-1.591, 8.486, 20.981], [0.153, 2.602, 21.745], [-3.548, 3.118, 21.706]]}}, {"contact_face": "(101)", "contact_strains_percent": [6.2, -2.9], "area_angstrom2": 67.7, "formula": "Ir8O71Zn66Zr29", "electron_barrier_eV": -0.21, "hole_barrier_eV": 2.71, "interface_energy_J_per_m2": -2.4, "rough_electron_barriers_at_the_semiconductors_upper_and_lower_faces_from_the_field_in_its_middle_eV": [-0.34, -0.07], "k_mesh": [4, 4, 1], "largest_force_eV_per_angstrom": 0.103, "relaxation_settled": true, "thickest_mixed_layer_angstrom": 2.0, "contact_atoms": 37, "contact_atoms_over_3.6_angstrom_from_the_semiconductors": 14, "structure_from_the_learned_potential": {"lattice_angstrom": [[6.478, 5.226, 0.0], [-6.478, 5.226, 0.0], [-4.79, -1.022, 35.679]], "species": ["Zr", "Zr", "Ir", "Zr", "Zr", "Zr", "Zr", "O", "Zr", "O", "Zr", "Zn", "O", "O", "O", "Zn", "O", "O", "Zn", "Zn", "O", "O", "Zn", "Zn", "O", "O", "O", "Zn", "O", "Zn", "Zn", "Zn", "O", "O", "O", "Zn", "Zn", "Zn", "Zn", "O", "O", "O", "O", "O", "Zn", "Zn", "Zn", "Zn", "Zn", "O", "Zn", "O", "Zn", "O", "Zn", "O", "Zn", "O", "Zn", "O", "Zn", "O", "Zn", "O", "Zn", "O", "Zn", "O", "Zn", "O", "Zn", "O", "Zn", "O", "Zn", "O", "Zn", "O", "Zn", "O", "Zn", "O", "Zn", "O", "Zn", "O", "Zn", "O", "Zn", "O", "Zn", "O", "Zn", "O", "Zn", "O", "Zn", "O", "Zn", "O", "Zn", "O", "Zn", "O", "Zn", "O", "Zn", "O", "Zn", "O", "Zn", "O", "Zn", "Zn", "Zn", "Zn", "O", "O", "O", "O", "Zn", "O", "O", "Zn", "O", "Zn", "O", "Zn", "O", "Zn", "Zn", "Zn", "Zn", "O", "O", "O", "O", "Zn", "Zr", "O", "Zr", "Zr", "Zn", "Zn", "O", "O", "O", "Zn", "Zr", "O", "Zr", "Ir", "Zr", "Zr", "Zr", "Zr", "Ir", "Ir", "Zr", "Zr", "Ir", "Zr", "Zr", "Zr", "Zr", "Zr", "Zr", "Ir", "Zr", "Zr", "Zr", "Ir", "Ir", "Zr"], "cartesian_positions_angstrom": [[-3.661, 3.876, -15.278], [-0.424, 8.157, -15.114], [1.025, 2.956, -14.276], [-1.576, 2.138, -14.142], [-3.338, 6.316, -13.327], [3.178, 4.607, -13.364], [-0.11, 5.386, -13.392], [-3.019, 3.35, -13.285], [-6.437, 5.213, -13.065], [4.626, 5.851, -12.414], [1.848, 7.916, -12.315], [-1.252, 8.007, -12.27], [-1.658, 5.876, -12.124], [1.646, 5.816, -12.146], [-4.648, 5.155, -12.105], [0.985, 2.843, -11.879], [1.642, 8.3, -10.298], [-1.607, 8.464, -10.334], [4.828, 5.227, -10.315], [-1.633, 5.079, -10.257], [-1.601, 3.165, -10.266], [1.569, 3.211, -10.13], [1.602, 5.192, -10.135], [-4.826, 5.113, -10.094], [-0.017, 0.555, -9.388], [3.255, 5.802, -9.349], [-0.04, 5.816, -9.34], [-3.199, 7.786, -9.361], [-3.215, 5.81, -9.334], [-0.057, 7.777, -9.321], [-3.139, 2.552, -9.299], [-0.098, 2.549, -9.228], [3.252, 3.201, -7.507], [0.002, 8.441, -7.5], [-3.25, 3.215, -7.476], [-0.01, 5.187, -7.429], [-0.012, 10.414, -7.436], [3.243, 5.173, -7.433], [-3.227, 5.194, -7.419], [-0.006, 3.212, -7.415], [1.622, 5.831, -6.555], [-4.865, 5.832, -6.557], [4.854, 5.837, -6.548], [-1.617, 5.844, -6.533], [-1.617, 7.82, -6.526], [1.641, 2.589, -6.524], [1.612, 7.811, -6.527], [-1.64, 2.591, -6.496], [1.619, 5.225, -4.651], [1.624, 3.245, -4.683], [-1.619, 5.228, -4.64], [-1.622, 3.251, -4.667], [4.858, 5.225, -4.644], [-1.618, 8.473, -4.688], [-4.859, 5.226, -4.652], [1.617, 8.471, -4.688], [0.0, 2.62, -3.74], [0.0, 0.64, -3.74], [-3.239, 2.62, -3.74], [3.239, 5.866, -3.74], [3.239, 2.62, -3.74], [-3.239, 5.866, -3.74], [0.0, 7.846, -3.74], [0.0, 5.866, -3.74], [3.239, 5.233, -1.87], [3.239, 3.253, -1.87], [0.0, 5.233, -1.87], [0.0, 3.253, -1.87], [0.0, 0.008, -1.87], [0.0, 8.479, -1.87], [-3.239, 5.233, -1.87], [-3.239, 3.253, -1.87], [1.619, 2.62, -0.935], [-4.858, 5.866, -0.935], [-1.619, 2.62, -0.935], [4.858, 5.866, -0.935], [-1.619, 7.846, -0.935], [-1.619, 5.866, -0.935], [1.619, 7.846, -0.935], [1.619, 5.866, -0.935], [4.858, 5.233, 0.935], [-1.619, 8.479, 0.935], [1.619, 5.233, 0.935], [1.619, 3.253, 0.935], [-4.858, 5.233, 0.935], [1.619, 8.479, 0.935], [-1.619, 5.233, 0.935], [-1.619, 3.253, 0.935], [3.239, 2.62, 1.87], [-3.239, 5.866, 1.87], [0.0, 2.62, 1.87], [0.0, 0.64, 1.87], [0.0, 7.846, 1.87], [0.0, 5.866, 1.87], [-3.239, 2.62, 1.87], [3.239, 5.866, 1.87], [0.0, 0.008, 3.74], [0.0, 8.479, 3.74], [3.239, 5.233, 3.74], [3.239, 3.253, 3.74], [-3.239, 5.233, 3.74], [-3.239, 3.253, 3.74], [0.0, 5.233, 3.74], [0.0, 3.253, 3.74], [-1.612, 7.843, 4.647], [-1.616, 5.869, 4.659], [1.623, 2.599, 4.623], [-4.861, 5.849, 4.696], [1.614, 7.854, 4.672], [1.627, 5.871, 4.688], [-1.627, 2.612, 4.626], [4.854, 5.863, 4.67], [-1.598, 5.196, 6.48], [4.821, 5.203, 6.489], [1.655, 5.213, 6.521], [-4.865, 5.222, 6.555], [1.637, 3.232, 6.532], [-1.674, 3.22, 6.539], [-1.6, 8.46, 6.569], [1.594, 8.464, 6.609], [-0.021, 2.554, 7.319], [0.02, 5.922, 7.382], [-3.2, 5.806, 7.403], [-3.226, 7.787, 7.366], [-0.052, 0.588, 7.436], [3.203, 7.807, 7.446], [3.248, 5.801, 7.525], [-0.015, 7.895, 7.542], [-0.014, 3.372, 9.125], [0.058, 5.424, 9.203], [-2.981, 5.68, 9.347], [6.243, 5.409, 9.35], [3.758, 5.783, 9.426], [-3.008, 7.766, 9.405], [3.076, 7.711, 9.548], [-0.033, 8.586, 9.675], [-4.934, 6.043, 9.794], [-1.81, 3.684, 10.27], [1.436, 2.679, 10.368], [2.646, 4.455, 10.666], [-1.822, 8.613, 10.814], [1.586, 7.928, 10.921], [-0.434, 5.918, 11.403], [-1.019, 1.244, 11.66], [-4.459, 4.303, 11.867], [2.346, 2.203, 12.286], [2.757, 6.902, 12.394], [-0.615, 3.659, 12.418], [-3.115, 5.652, 12.467], [4.426, 4.668, 12.454], [2.253, 4.957, 12.659], [-0.711, 7.186, 13.546], [-2.679, 2.582, 13.993], [0.94, 2.068, 14.112], [5.114, 4.669, 14.398], [-0.343, 4.977, 14.83], [-3.925, 4.861, 14.93], [2.415, 4.067, 15.187], [-2.527, 7.081, 15.572], [0.732, 8.08, 15.635], [-1.071, 1.768, 16.078], [2.801, 6.178, 16.707], [-2.46, 3.973, 17.002], [-5.401, 5.593, 17.245], [0.927, 3.412, 17.385], [4.854, 4.114, 17.582], [-0.489, 6.217, 18.067], [-3.348, 7.175, 18.29], [1.485, 8.119, 19.081], [-1.712, 1.822, 19.262], [2.414, 4.978, 19.664], [-0.185, 10.125, 20.01], [-0.341, 4.059, 19.891], [-2.97, 5.015, 19.822]]}, "structure_relaxed_in_r2scan": {"lattice_angstrom": [[6.478, 5.226, 0.0], [-6.478, 5.226, 0.0], [-4.813, -1.048, 35.619]], "species": ["Zr", "Zr", "Ir", "Zr", "Zr", "Zr", "Zr", "O", "Zr", "O", "Zr", "Zn", "O", "O", "O", "Zn", "O", "O", "Zn", "Zn", "O", "O", "Zn", "Zn", "O", "O", "O", "Zn", "O", "Zn", "Zn", "Zn", "O", "O", "O", "Zn", "Zn", "Zn", "Zn", "O", "O", "O", "O", "O", "Zn", "Zn", "Zn", "Zn", "Zn", "O", "Zn", "O", "Zn", "O", "Zn", "O", "Zn", "O", "Zn", "O", "Zn", "O", "Zn", "O", "Zn", "O", "Zn", "O", "Zn", "O", "Zn", "O", "Zn", "O", "Zn", "O", "Zn", "O", "Zn", "O", "Zn", "O", "Zn", "O", "Zn", "O", "Zn", "O", "Zn", "O", "Zn", "O", "Zn", "O", "Zn", "O", "Zn", "O", "Zn", "O", "Zn", "O", "Zn", "O", "Zn", "O", "Zn", "O", "Zn", "O", "Zn", "O", "Zn", "Zn", "Zn", "Zn", "O", "O", "O", "O", "Zn", "O", "O", "Zn", "O", "Zn", "O", "Zn", "O", "Zn", "Zn", "Zn", "Zn", "O", "O", "O", "O", "Zn", "Zr", "O", "Zr", "Zr", "Zn", "Zn", "O", "O", "O", "Zn", "Zr", "O", "Zr", "Ir", "Zr", "Zr", "Zr", "Zr", "Ir", "Ir", "Zr", "Zr", "Ir", "Zr", "Zr", "Zr", "Zr", "Zr", "Zr", "Ir", "Zr", "Zr", "Zr", "Ir", "Ir", "Zr"], "cartesian_positions_angstrom": [[-3.647, 3.908, -15.207], [-0.411, 8.195, -15.117], [1.133, 2.983, -14.285], [-1.453, 2.167, -14.106], [-3.362, 6.433, -13.385], [3.181, 4.623, -13.343], [-0.147, 5.411, -13.393], [-3.072, 3.138, -13.323], [-6.392, 5.232, -13.09], [4.675, 5.798, -12.341], [1.764, 7.906, -12.33], [-1.236, 8.021, -12.274], [-1.666, 5.913, -12.111], [1.666, 5.812, -12.114], [-4.546, 5.16, -12.147], [0.829, 2.862, -11.887], [1.624, 8.331, -10.288], [-1.612, 8.506, -10.33], [4.827, 5.274, -10.346], [-1.64, 5.118, -10.282], [-1.584, 3.203, -10.24], [1.568, 3.24, -10.166], [1.602, 5.22, -10.166], [-4.81, 5.138, -10.167], [0.005, 0.579, -9.405], [3.254, 5.832, -9.343], [-0.041, 5.844, -9.338], [-3.204, 7.822, -9.39], [-3.222, 5.843, -9.333], [-0.065, 7.811, -9.334], [-3.154, 2.585, -9.32], [-0.072, 2.57, -9.23], [3.249, 3.219, -7.506], [-0.002, 8.461, -7.491], [-3.249, 3.238, -7.471], [-0.01, 5.209, -7.454], [-0.008, 10.434, -7.475], [3.244, 5.192, -7.458], [-3.228, 5.218, -7.447], [-0.004, 3.232, -7.405], [1.623, 5.846, -6.553], [-4.867, 5.847, -6.557], [4.86, 5.85, -6.552], [-1.618, 5.857, -6.532], [-1.62, 7.835, -6.535], [1.644, 2.602, -6.53], [1.612, 7.826, -6.538], [-1.641, 2.605, -6.507], [1.619, 5.23, -4.667], [1.624, 3.25, -4.674], [-1.619, 5.232, -4.656], [-1.622, 3.254, -4.661], [4.859, 5.23, -4.663], [-1.619, 8.477, -4.68], [-4.859, 5.23, -4.668], [1.618, 8.474, -4.681], [0.0, 2.62, -3.74], [0.0, 0.64, -3.74], [-3.239, 2.62, -3.74], [3.239, 5.866, -3.74], [3.239, 2.62, -3.74], [-3.239, 5.866, -3.74], [0.0, 7.846, -3.74], [0.0, 5.866, -3.74], [3.239, 5.233, -1.87], [3.239, 3.253, -1.87], [0.0, 5.233, -1.87], [0.0, 3.253, -1.87], [0.0, 0.008, -1.87], [0.0, 8.479, -1.87], [-3.239, 5.233, -1.87], [-3.239, 3.253, -1.87], [1.619, 2.62, -0.935], [-4.858, 5.866, -0.935], [-1.619, 2.62, -0.935], [4.858, 5.866, -0.935], [-1.619, 7.846, -0.935], [-1.619, 5.866, -0.935], [1.619, 7.846, -0.935], [1.619, 5.866, -0.935], [4.858, 5.233, 0.935], [-1.619, 8.479, 0.935], [1.619, 5.233, 0.935], [1.619, 3.253, 0.935], [-4.858, 5.233, 0.935], [1.619, 8.479, 0.935], [-1.619, 5.233, 0.935], [-1.619, 3.253, 0.935], [3.239, 2.62, 1.87], [-3.239, 5.866, 1.87], [0.0, 2.62, 1.87], [0.0, 0.64, 1.87], [0.0, 7.846, 1.87], [0.0, 5.866, 1.87], [-3.239, 2.62, 1.87], [3.239, 5.866, 1.87], [0.0, 0.008, 3.74], [0.0, 8.479, 3.74], [3.239, 5.233, 3.74], [3.239, 3.253, 3.74], [-3.239, 5.233, 3.74], [-3.239, 3.253, 3.74], [0.0, 5.233, 3.74], [0.0, 3.253, 3.74], [-1.61, 7.842, 4.67], [-1.615, 5.869, 4.649], [1.624, 2.597, 4.637], [-4.863, 5.85, 4.68], [1.614, 7.861, 4.698], [1.628, 5.879, 4.673], [-1.63, 2.616, 4.648], [4.852, 5.868, 4.653], [-1.603, 5.199, 6.493], [4.8, 5.222, 6.494], [1.648, 5.226, 6.523], [-4.873, 5.231, 6.564], [1.644, 3.245, 6.516], [-1.685, 3.221, 6.542], [-1.596, 8.477, 6.57], [1.592, 8.475, 6.616], [-0.018, 2.562, 7.333], [0.014, 5.954, 7.351], [-3.212, 5.834, 7.37], [-3.223, 7.809, 7.389], [-0.066, 0.602, 7.407], [3.196, 7.825, 7.51], [3.234, 5.808, 7.526], [-0.018, 7.92, 7.581], [0.067, 3.416, 9.089], [0.134, 5.449, 9.186], [-3.019, 5.678, 9.335], [6.204, 5.459, 9.351], [3.727, 5.813, 9.454], [-2.976, 7.764, 9.41], [3.042, 7.741, 9.547], [-0.059, 8.621, 9.701], [-4.973, 6.103, 9.72], [-1.78, 3.775, 10.255], [1.472, 2.719, 10.376], [2.7, 4.448, 10.695], [-1.8, 8.567, 10.866], [1.583, 7.971, 10.974], [-0.388, 5.874, 11.397], [-1.144, 1.293, 11.64], [-4.459, 4.397, 11.798], [2.347, 2.143, 12.262], [2.842, 6.964, 12.353], [-0.592, 3.607, 12.409], [-3.068, 5.632, 12.527], [4.533, 4.767, 12.418], [2.241, 5.034, 12.662], [-0.702, 7.197, 13.448], [-2.629, 2.558, 14.048], [1.031, 2.137, 14.087], [5.144, 4.686, 14.402], [-0.36, 4.979, 14.791], [-3.899, 4.794, 14.947], [2.525, 4.063, 15.137], [-2.553, 7.058, 15.585], [0.686, 8.013, 15.558], [-0.98, 1.791, 16.128], [2.867, 6.196, 16.683], [-2.417, 4.023, 16.996], [-5.391, 5.508, 17.183], [0.916, 3.441, 17.31], [4.869, 4.088, 17.555], [-0.477, 6.235, 18.029], [-3.391, 7.176, 18.285], [1.533, 8.129, 19.077], [-1.713, 1.842, 19.187], [2.421, 4.989, 19.558], [-0.183, 10.12, 19.991], [-0.3, 4.111, 19.883], [-2.977, 5.025, 19.798]]}}], "notes_on_the_results": {"notes": ["in cells 1 and 2 one or more of the contact's atoms have at least four O neighbours, as in their oxide, which the mixed layer's thickness can miss; the barrier is that of this reacted interface", "at electron barriers under 0.37 eV the Fermi level is inside r²SCAN's own conduction band, whose electrons may hold the barrier up", "in all of its cells the two crystals have mixed, so the interface isn't abrupt: the barrier there is that of the mixed layer found, and not of the contact's own crystal and face, and the interface energy includes the heat of that reaction, as far as this thin cell and short search let it go", "the search could add or remove atoms at the chemical potentials given, as if from a reservoir, and the interface energy includes what that gained; had the two crystals been their only source, with pure elements left over, the same cells would give −1.43 J/m², or less if those elements reacted in turn"]}, "run_times": ["structure search with the learned potential PET-MAD, 2 runs (174 to 183 atoms): 522 to 787 s each on 16 vCPUs (AMD EPYC, Intel Xeon).", "r²SCAN relaxation in our DFT code, 2 runs (174 to 183 atoms): 285 to 478 s each on 16 vCPUs (Intel Xeon).", "r²SCAN single point in our DFT code (183 atoms): 1,042 s on 16 vCPUs (AMD EPYC).", "r²SCAN single point in our DFT code (174 atoms): 216 s on 16 vCPUs (AMD EPYC)."]}